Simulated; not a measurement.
{"material": "A free film of polar orthorhombic (Pca2₁) Hf0.5Zr0.5O2 with (110) faces, 3 layers of cations thick, at its crystal's own lattice, bare", "series": ["A free film of polar orthorhombic (Pca2₁) Hf0.5Zr0.5O2 with (110) faces, at its crystal's own lattice, bare. What changes is the thickness.", "A free film of a compound in the phase polar orthorhombic (Pca2₁) with (110) faces, 3 layers of cations thick, at its crystal's own lattice, bare. What changes is the compound.", "A free film of Hf0.5Zr0.5O2 with faces that come from the fluorite cube's {110}, 3 layers of cations thick, at its crystal's own lattice, bare. What changes is the phase and its face."], "method": "Plane-wave PAW DFT in VASP 6.6.1, with static nuclei and a 600 eV cutoff, on a neutral periodic film of Zr3Hf3O12 with 14 Å of vacuum and a dipole correction. It was cut from the crystal's r²SCAN+rVV10 structure (indexed on a cell of 5.249, 5.038 and 5.061 Å at 90.0°, 90.0° and 90.0°), with a face of 5.061 × 7.274 Å at 90.0°. Hf and Zr fill alternate planes, which cross the film. Energies are on a 2×1 k-mesh that is shifted off Γ. Levels are on a 2×2 one with Γ, which can miss a band's edge, and so are HSE06's energies, as differences from r²SCAN+rVV10's. One-shot HSE06 is HSE06's energy and levels on r²SCAN+rVV10's orbitals, without self-consistency. There is no vibrational energy, substrate or electrode. The learned potential PET-MAD, with an electrostatic term of ours, relaxed 474 arrangements of a face on 1 cut between the layers of cations, with the inside held, and then 21 whole films. It also relaxed 1 start made from the forms that like films take at another thickness or strain, in a smaller cell or in a like compound, or from its own with Hf and Zr exchanged. With steps from PET-MAD, r²SCAN+rVV10 relaxed 5 structures, and this is the lowest that keeps the phase. The others ended -0.98, -1.34, -1.34 and -1.34 eV from it. One that only DFT keeps may have little or no barrier against leaving its phase. No larger cell was searched, and no other phase unless this film or a like one fell into it. Every atom was free, with no symmetry. The other functionals' values are single points on that structure and on its crystal's. By our own marks, a film keeps its phase if at most a twentieth of its middle layers' bonds break, as few are new, and as vectors they lie within 0.35 Å of the crystal's on average. A bond that moves by over 1.2 Å counts as broken.", "known_errors": ["r²SCAN+rVV10's bare surface energies, as means over Wulff shapes, against 17 measured on oxides, nearly all by calorimetry on powders: 28% off on average (our mark is 25%), and 7 are too large in size; the changes between them are 79% off (mark 50%), and 37 of 49 go the right way. This missed our marks. The measurements disagree too: monoclinic ZrO2 has 3.45 J/m² by its heat of solution (Radha et al., 2009), and 1.93 by that of adsorbing water (Drazin and Castro, 2015).", "r²SCAN+rVV10's shifts of the outer atoms, against 18 from diffraction on TiO2, Al2O3, MgO and ZnO: 64% off on average (our mark is 40%), and 12 are too large in size; 16 of 18 have the right sign. This missed our marks.", "The crystals' ionisation energies in HSE06, one-shot or self-consistent, against 9 from photoemission on oxides and GaN: 7% off on average (our mark is 10%), and 3 are too large in size; the changes between them are 71% off (mark 50%), and 24 of 27 go the right way. This missed our marks.", "A search with twice the effort, from another seed, found a lower form, by over 0.02 J/m², in 0 of 40 bare films that keep their phase. The largest gain was 0.00 J/m², or 0% of their mean surface energy.", "The records give the forms so found, but a film with no such start may have missed as much.", "In PBEsol, Quantum ESPRESSO's energies for each area differ from VASP's by 1.1% on average, in 82 of our bare films.", "On average over the 306 of our bare Hf0.5Zr0.5O2 films that had both, one-shot HSE06 differs from self-consistent HSE06 by 0.2% in the energy for each area, +0.05 eV (+0.6%) in the ionisation energy and +0.13 eV (+2.4%) in the gap."], "doubts": ["Some of these results are doubtful; see the notes after them."], "thickness_at_the_crystal's_density_nm": 0.55, "r²SCAN+rVV10_phase": "Of the 17 bonds that its middle has as cut, it has broken 0, and it has made 0 new. As vectors they lie 0.21 Å from the crystal's. The coordination there is 6.7. So it keeps its phase. It is only metastable, as another film that was found lies 1.34 eV a cell (224 meV per cation) lower in r²SCAN+rVV10, at the same lattice. Of the 17 bonds that that one's middle has as cut, it has broken 1, and it has made 1 new. As vectors they lie 0.74 Å from the crystal's. The coordination there is 5.8. So it has left its phase, as it was cut.", "energies": {"about": "The film's energy over that of its crystal, for the area of its two faces, so it's their mean.", "surface_energy_J_per_m2": {"r²SCAN+rVV10": 2.165, "r²SCAN": 1.936, "PBEsol": 1.818, "LDA": 2.044, "one-shot HSE06": 1.81, "HSE06": 1.806, "spread_as_percent_of_the_main_value": 17}, "the_compound's_usual_phase": "monoclinic (P2₁/c)", "the_film's_energy_over_that_phase's_crystal_meV_per_cation": {"r²SCAN+rVV10": 1697.9, "r²SCAN": 1538.0, "PBEsol": 1448.4, "LDA": 1609.0, "one-shot HSE06": 1453.3, "HSE06": 1450.5}, "its_own_crystal's_part_of_that_meV_per_cation": {"r²SCAN+rVV10": 39.3, "r²SCAN": 55.3, "PBEsol": 55.8, "LDA": 43.9, "one-shot HSE06": 66.7, "HSE06": 67.1}}, "r²SCAN+rVV10_stress": {"about": "The film's stress beyond its crystal's, as the mean of its two faces. It's positive where a face would shrink, and x is along the cell's first axis.", "surface_stress_N_per_m": {"xx": -1.58, "yy": 3.7, "xy": 0.59}}, "r²SCAN+rVV10_polarisation": {"cations'_mean_shift_against_the_anions_along_x_y_and_the_normal_A": {"in_the_crystal": [-0.289, 0.0, 0.0], "in_the_film's_middle": [-0.309, 0.048, -0.043]}, "about_that_shift": "The film's is the crystal's, plus the mean change in each middle cation's offset from the centre of the 8 anions that are its nearest in the unstrained crystal. ", "that_shift_in_the_middle_along_the_crystal's_as_percent_of_it": 107}, "levels_eV": {"the_top's_vacuum_over_the_bottom's": {"r²SCAN+rVV10": 0.04, "r²SCAN": 0.04, "PBEsol": 0.05, "LDA": 0.04, "HSE06": 0.03}, "about_the_edges": "Against the vacuum beside each face. The film's own edges are its last filled and first empty levels, wherever in the film they lie. The crystal's edges are those of the bulk, placed by the mean potential at the middle layers' cations, so they leave out surface states and confinement.", "the_film's_own_edges": {"r²SCAN+rVV10": {"top": {"ionisation_energy": 5.15, "electron_affinity": 1.79}, "bottom": {"ionisation_energy": 5.11, "electron_affinity": 1.76}, "gap": 3.35}, "one-shot HSE06": {"top": {"ionisation_energy": 5.91, "electron_affinity": 1.6}, "bottom": {"ionisation_energy": 5.88, "electron_affinity": 1.57}, "gap": 4.31}, "HSE06": {"top": {"ionisation_energy": 5.83, "electron_affinity": 1.63}, "bottom": {"ionisation_energy": 5.8, "electron_affinity": 1.6}, "gap": 4.2}}, "the_crystal's_edges": {"r²SCAN+rVV10": {"top": {"ionisation_energy": 5.89, "electron_affinity": 1.31}, "bottom": {"ionisation_energy": 5.86, "electron_affinity": 1.28}, "gap": 4.58}, "one-shot HSE06": {"top": {"ionisation_energy": 6.65, "electron_affinity": 0.82}, "bottom": {"ionisation_energy": 6.62, "electron_affinity": 0.79}, "gap": 5.83}, "HSE06": {"top": {"ionisation_energy": 6.57, "electron_affinity": 0.84}, "bottom": {"ionisation_energy": 6.54, "electron_affinity": 0.81}, "gap": 5.73}}}, "r²SCAN+rVV10_structure": {"about": "Coordinations are Hoppe's effective ones, with their weighted bond lengths. An anion's charge is Bader's, with its hydrogens'. A face's anions are those down to 1.2 Å under its outer layer of cations.", "space_group_within_0.05_A": "P1", "its_cut_leaves_two_like_faces": false, "the_crystal": {"coordination": 6.8, "bond_A": 2.139, "bader_charge_e": 2.67, "anions": ["4 O on 3 cations at 2.11 Å, -1.33 e", "4 O on 4 cations at 2.18 Å, -1.34 e"]}, "layers_of_cations_from_the_top": {"coordination": [4.5, 6.7, 5.3], "bond_A": [2.04, 2.142, 2.071], "bader_charge_e": [2.58, 2.65, 2.58]}, "spacings_between_them_A": [1.997, 1.403], "their_changes_from_the_crystal's_percent": [-3.0, -11.0], "each_face's_anions_and_any_foreign_ones_inside": {"top": ["2 O on 2 cations at 2.01 Å, -1.27 e", "2 O on 3 cations at 2.18 Å, -1.33 e"], "bottom": ["1 O on 2 cations at 2.02 Å, -1.25 e", "4 O on 3 cations at 2.12 Å, -1.31 e"]}, "cell_A": [[5.061, 0.0, 0.0], [0.0, 7.274, 0.0], [0.0, 0.0, 18.7]], "fractional_positions": {"O": "0.1882 0.7660 0.6244; 0.9954 0.2453 0.5759; 0.4813 0.2478 0.5732; 0.6216 0.6153 0.5609; 0.4874 0.9503 0.4981; 0.1078 0.5635 0.4922; 0.9899 0.9518 0.4902; 0.6103 0.4483 0.4383; 0.0903 0.2423 0.4089; 0.5832 0.1125 0.3841; 0.4885 0.7409 0.3841; 0.0102 0.7260 0.3756", "Hf": "0.2816 0.5117 0.5835; 0.7465 0.7178 0.4666; 0.2636 0.9706 0.4032", "Zr": "0.2257 0.0204 0.5783; 0.7377 0.2037 0.4815; 0.2469 0.5038 0.3949"}}, "notes_on_the_results": {"doubts": ["Any faces with which it leaves its phase are passed over, so its faces needn't be those that it has at other thicknesses.", "No barrier towards the lower film was calculated, so this one may only rest on a shoulder on the way there."]}, "run_times": ["a crystal's r²SCAN+rVV10 relaxation in VASP, with steps from PET-MAD, 6 runs (12 to 24 atoms): 219 to 776 s each on 16 vCPUs (AMD EPYC, Intel Xeon).", "a search of the faces with the learned potential PET-MAD, 2 runs (18 atoms): 228 to 269 s each on 16 vCPUs (AMD EPYC, Intel Xeon).", "a film's r²SCAN+rVV10 relaxation in VASP, with steps from PET-MAD, 5 runs (18 atoms): 238 to 554 s each on 8 vCPUs (AMD EPYC, Intel Xeon).", "relaxations with the learned potential PET-MAD (18 atoms): 43 s on 8 vCPUs (Intel Xeon).", "a film's single points in VASP, in r²SCAN+rVV10, r²SCAN, PBEsol and the LDA, with Bader's charges by critic2 (18 atoms): 247 s on 8 vCPUs (AMD EPYC).", "a film's one-shot HSE06 single point in VASP, after one in r²SCAN+rVV10 (18 atoms): 188 s on 16 vCPUs (AMD EPYC).", "a film's HSE06 single point in VASP, after one in r²SCAN+rVV10 (18 atoms): 635 s on 16 vCPUs (AMD EPYC).", "a crystal's single points in VASP, in r²SCAN+rVV10, r²SCAN, PBEsol and the LDA, with Bader's charges by critic2 (12 atoms): 133 s on 8 vCPUs (AMD EPYC).", "a crystal's one-shot HSE06 single point in VASP, after one in r²SCAN+rVV10, 3 runs (12 atoms): 177 to 210 s each on 8 vCPUs (AMD EPYC).", "a crystal's HSE06 single point in VASP, after one in r²SCAN+rVV10, 3 runs (12 atoms): 884 to 1,308 s each on 32 vCPUs (AMD EPYC).", "a crystal's single points in VASP, in r²SCAN+rVV10, r²SCAN, PBEsol and the LDA, with Bader's charges by critic2, 2 runs (12 atoms): 215 to 322 s each on 16 vCPUs (AMD EPYC)."]}